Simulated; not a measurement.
{"step": "Al(acac)* → Al* + acac*", "abbreviations": {"acac": "acetylacetonate, C5H7O2"}, "face": "Ni₂Al₃(10-11)", "about": "Part of a network of reactions for the thermal atomic layer deposition of Ni2Al3 on itself. The slab was cut from the crystal at rev-vdW-DF2's lattice (a = 4.023, c = 4.895 Å), and is 8.5 Å thick, with its lowest 56% of atoms held and Al outermost. In rev-vdW-DF2 it had the lowest surface energy of 27 endings of 9 low-index faces that aren't polar, each in its smallest cell, at chemical potentials midway between those of the film's equilibria with its two neighbouring solids. In rev-vdW-DF2's tests of this slab with Cl, CO and an adatom, a finer k-mesh than the energies' moved an energy of adsorption by up to 0.01 eV (0.9%), a wider cell (where the site was the same) by 0.01 eV (0.9%), and more held layers by 0.04 eV (2.9%), where the percentages are of those energies' mean size.", "method": "Plane-wave PAW DFT in our DFT code. rev-vdW-DF2 made the structures and vibrations, from starts that learned potentials proposed, and r²SCAN+rVV10, optB88-vdW and RPBE are single points on those structures. optB88-vdW is close kin to rev-vdW-DF2, so their agreement shows little, and RPBE has no dispersion, so it binds large fragments too weakly. A star marks what is adsorbed. Each fragment is alone in its cell on a clean face, where a film that grows is crowded and rough. Energies are electronic, with no zero-point energy unless they say so. The slab is Al60Ni30, with its lowest 50 atoms held, in a cell of 1.21 nm² by 25 Å, with a dipole correction. Its k-mesh is 2×2 shifted for structures and 3×3 for energies, which are extrapolated from a Gaussian smearing of 0.2 eV. Each energy had a search for lower electronic states. rev-vdW-DF2's also tested for a magnet, and the other methods have spin only where it found one. Wavenumbers are with the slab held still, so by the reduced mass the stretch of a bond to one of its atoms is too low, by up to about half where that atom is much the lighter. Reactants and products are each at their lowest found, and apart, from runs that aren't among those timed here. Atoms count as bonded within 1.22 times the sum of their covalent radii plus 0.1 Å, and hollows of different stacking aren't told apart.", "search": "The learned potential PET-MAD began 32 scans, and refined the lowest, which it also tried at 24 other places. Another learned potential climbed from 32 copies of the lowest tops. DFT tried 1 of the lowest paths, and a lower one may exist. Moves between sites and conformers are taken to be faster than the step. One calculator jumped between all these structures, which is the likely cause of any warning on its trajectory's energy.", "known_errors": ["Against 15 barriers of small molecules on Ru, Rh, Ir and NiAl, derived from measurements (three are those of functionals that match molecular beams, one of them RPBE), the mean absolute error was 0.41 eV (46% of the mean size) in rev-vdW-DF2, 0.50 (55%) in r²SCAN+rVV10, 0.35 (39%) in optB88-vdW and 0.16 (18%) in RPBE. On average rev-vdW-DF2 put the 7 from the gas 0.56 eV (77%) too low, the 5 splittings on the surface 0.29 eV (31%) too low and the 3 recombinations 0.28 eV (22%) too high. In rev-vdW-DF2, 29 differences between them of over 0.2 eV (0.87 on average) were 58% off, and 86% had the right sign. So rev-vdW-DF2 missed our pass mark (0.2 eV and 25%, with differences under 50% off and 85% right in sign). RPBE met it. Trends between faces are barely tested. No measured case had a halogen, a precursor or a large ligand, or was on Mo or a silicide.", "In all 26 whole reactions that were checked against tabulated enthalpies (of metal halides, carbonyls and RuO₄), all four methods put the way from the gaseous precursor to the film too far uphill, by a mean 1.6 to 1.9 eV a molecule (47% to 57% of the mean size). Their spread doesn't show this error, and how it's shared among the steps is unknown.", "A random 162 steps were searched again on PET-MAD alone, about three times as hard and from another seed. In rev-vdW-DF2 its top was over 0.1 eV lower (about 14% of a typical barrier) in 24, and that much higher in 11. Only 10 of the lower ones were converged saddles that lead to the products, and those were at most 0.5 eV lower.", "As a test of the program alone, VASP made r²SCAN+rVV10 single points on the same structures for 1099 steps of smaller fragments without spin. Its barriers differed from our DFT code's by a mean 0.004 eV (0.6% of their mean size), and by at most 0.03."], "outcome": "The top is a saddle that was converged on DFT's forces, with a negative curvature along its mode. DFT relaxations from its two sides gave the structures before and after it. Those could stop at 0.05 eV/Å, so either may be a shelf and no true minimum.", "top_above_the_reactants_eV": {"rev-vdW-DF2": 0.83, "r²SCAN+rVV10": 0.87, "optB88-vdW": 0.87, "RPBE": 0.87, "range": "0.04 eV, 5% of their mean size (0.04 eV without RPBE)"}, "reaction_energy_eV": {"rev-vdW-DF2": -0.33, "r²SCAN+rVV10": -0.5, "optB88-vdW": -0.3, "RPBE": -0.42, "range": "0.20 eV, 52% of their mean size (0.20 eV without RPBE)", "signs": "agree"}, "rates": {"about": "By transition-state theory, at kT/h over the highest in free energy of the top and the two sides, with no tunnelling, diffusion or count of equivalent paths. Where two fragments meet, a constant is per site, and is to be multiplied by both coverages. The adsorbate's atoms vibrate harmonically on a rigid slab, with imaginary modes and those under 50 cm⁻¹ raised to that, which understates the entropy of what is loosely bound.", "°C": [200, 300, 400], "forward": {"rev-vdW-DF2_zero_point_change_to_the_top_eV": -0.03, "rev-vdW-DF2_prefactor_over_the_top_at_300_°C_per_s": "5.6e+12", "log10_rate_constant_per_s": {"rev-vdW-DF2": [4.2, 5.8, 6.8], "r²SCAN+rVV10": [3.8, 5.4, 6.5], "optB88-vdW": [3.8, 5.4, 6.5], "RPBE": [3.8, 5.4, 6.5], "range": [0.4, 0.4, 0.3], "range_without_RPBE": [0.4, 0.4, 0.3]}}, "backward": {"rev-vdW-DF2_zero_point_change_to_the_top_eV": -0.03, "rev-vdW-DF2_prefactor_over_the_top_at_300_°C_per_s": "6.6e+12", "log10_rate_constant_per_s": {"rev-vdW-DF2": [0.8, 2.9, 4.4], "r²SCAN+rVV10": [-1.5, 1.0, 2.8], "optB88-vdW": [0.7, 2.9, 4.4], "RPBE": [-0.6, 1.8, 3.4], "range": [2.3, 1.9, 1.6], "range_without_RPBE": [2.3, 1.9, 1.6]}}}, "in_rev-vdW-DF2": {"apart": {"Al(acac)*": "Al to 2 Al; O to 1 Al (×2); C to 1 Al", "Al*": "Al to 4 Al", "acac*": "O to 1 Al; C to 1 Al (×2); O to 2 Al"}, "along_the_path": {"before": {"eV_against_the_top_on_the_structures_mesh": -0.48, "parting_Al1–O7_Å": 1.89, "bonded": "Al to 4 Al; C to 1 Al; O to 1 Al (×2)"}, "top": {"eV_against_the_top_on_the_structures_mesh": 0.0, "parting_Al1–O7_Å": 2.04, "bonded": "Al to 4 Al; C to 1 Al (×2); O to 1 Al (×2)"}, "after": {"eV_against_the_top_on_the_structures_mesh": -1.06, "parting_Al1–O7_Å": 4.89, "bonded": "Al to 4 Al; C to 1 Al (×2); O to 2 Al; O to 1 Al"}}, "at_the_top": {"bonds_to_the_slab_Å": {"Al1–Al(s)": [2.61, 2.76, 2.86, 2.89], "C6–Al(s)": [2.1], "O7–Al(s)": [1.85], "C8–Al(s)": [2.44], "O15–Al(s)": [1.86]}, "own_bonds_Å": {"C2–C6": 1.52, "Al1–O7": 2.04, "C6–O7": 1.49, "C6–C8": 1.51, "C8–C10": 1.39, "C10–C11": 1.5, "C10–O15": 1.33}, "bader_charge_e": -2.03, "bader_charges_e": {"Al1": 0.51, "C2": 0.02, "C6": -0.14, "O7": -1.46, "C8": -0.3, "C10": 0.62, "C11": 0.02, "O15": -1.35}, "work_function_eV": {"clean": 3.87, "with_it": 3.6}, "largest_move_of_a_slab_atom_Å": 0.41, "wavenumbers_cm-1": "72i 100 113 128 155 164 170 176 191 214 251 268 294 329 393 451 478 513 575 703 751 821 882 939 980 996 1001 1057 1122 1182 1327 1342 1348 1401 1412 1419 1429 1501 2891 2893 2960 2967 2991 3037 3044", "structure_Å": "Al1 0.00 0.00 1.94; C2 -2.93 -2.38 3.00; H3 -3.92 -2.73 3.33; H4 -2.44 -1.89 3.86; H5 -2.34 -3.26 2.70; C6 -3.07 -1.41 1.83; O7 -1.71 -1.00 1.41; C8 -3.87 -0.19 2.22; H9 -4.80 -0.44 2.74; C10 -3.39 1.09 2.44; C11 -4.17 2.10 3.23; H12 -5.12 1.71 3.60; H13 -3.55 2.42 4.09; H14 -4.34 3.01 2.63; O15 -2.27 1.57 1.91; Al(s) -1.00 -1.78 -0.11; Al(s) -1.87 1.19 0.13; Al(s) 1.58 -1.05 0.14; Al(s) 0.88 1.91 0.16; Al(s) -3.87 -2.28 0.09; Al(s) -4.72 0.44 0.03"}}, "run_times": ["a search for a fragment's poses with the learned potential PET-MAD (105 atoms): 921 s on 16 vCPUs (AMD EPYC).", "a search for a step's saddles with the learned potential PET-MAD (105 atoms): 1,699 s on 16 vCPUs (Intel Xeon).", "rev-vdW-DF2 search for a saddle and its ends in our DFT code, with the learned potential PET-MAD choosing the steps (105 atoms): 547 s on 16 vCPUs (AMD EPYC).", "rev-vdW-DF2 relaxation of a slab in our DFT code (90 atoms): 31 s on 16 vCPUs (AMD EPYC).", "rev-vdW-DF2 single point on a slab in our DFT code, with a search for lower electronic states, 3 runs (90 to 105 atoms): 43 to 787 s each on 16 vCPUs (Intel Xeon).", "r²SCAN+rVV10 single point on a slab in our DFT code, with a search for lower electronic states, 2 runs (90 to 105 atoms): 135 to 267 s each on 16 vCPUs (AMD EPYC, Intel Xeon).", "optB88-vdW single point on a slab in our DFT code, with a search for lower electronic states, 2 runs (90 to 105 atoms): 32 to 53 s each on 16 vCPUs (AMD EPYC).", "RPBE single point on a slab in our DFT code, with a search for lower electronic states, 2 runs (90 to 105 atoms): 42 to 131 s each on 16 vCPUs (AMD EPYC, Intel Xeon).", "searches for saddles and their ends with a learned potential, and not DFT (105 atoms): 18 s on one shared H100.", "rev-vdW-DF2 force constants of an adsorbate by finite differences in our DFT code, 3 runs (105 atoms): 435 to 774 s each on 16 vCPUs (AMD EPYC, Intel Xeon)."]}